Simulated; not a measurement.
{"material": "monolayer BiOI on Ru(10-10)", "family": "contacts to monolayer semiconductors", "design": {"channel": "BiOI", "contact": "Ru", "face": "(10-10)"}, "system": "monolayer BiOI on Ru(10-10)", "channel": "BiOI", "contact": "Ru", "contact_structure": "hcp", "contact_face": "(10-10)", "method": "One unstrained sheet on a slab of the contact, relaxed in r²SCAN+rVV10 by our DFT code, with 0.1 eV of Gaussian smearing, from a structure that the learned potential PET-MAD had chosen and relaxed. The Fermi level and the electrostatic potential are from r²SCAN+rVV10 single points in our DFT code. The work of separation is from r²SCAN+rVV10 single points on the whole and its two parts, in our DFT code. The free sheet's HSE06 band edges, from our DFT code, with spin–orbit shifts from HSE06 runs with and without the coupling in our DFT code, are placed by the electrostatic potential at the sheet's innermost atoms. The values are the cells' weighted mean. The check against measurements used spin–orbit shifts from r²SCAN+rVV10 in VASP, and wasn't repeated with the shifts that are used here.", "check_against_measurements": {"summary": "Against published spectra of 18 monolayers on clean conductors (such as those of Bruix et al.), hole barriers were 0.20 eV off (root mean square, and 0.64 at worst), and the change from one channel to another 0.13 eV off, while three monolayer transistors' electron barriers (Xing et al. and Liu et al.) were 0.16 to 0.63 eV under the calculated ones. The change from one contact to another is much less sure: in those spectra it was 0.23 eV off, no better than predicting no change (0.20), and in devices, mostly of thicker flakes that were calculated as one sheet, it was 0.34 eV off against 0.42, a gain that rests on one laboratory's series, with only 5 of 14 large calculated changes measured at half their size or more. One more measured contact gave no result, as its relaxation didn't settle. A later comparison, with one spectrum each of MoSSe, WSSe, PtTe₂, phosphorene, arsenene and PbI₂ (such as that of Sakano et al.), was worse: their hole barriers were 0.38 eV off (0.73 for phosphorene), and a change of channel 0.41 eV, against 0.73 for predicting none. Beyond those, only the dichalcogenides of Mo and W, PtSe₂, InSe and GaSe were compared. The other properties, the metallic compounds and most of the other contacts weren't.", "properties": {"electron barrier": {"bar": "missed, with an error of 0.23 eV in a change of contact in spectra, against 0.20 for predicting no change, though it met the bar in devices and, over all the spectra, for a change of channel", "least_change_taken_as_resolved": "0.45 eV"}, "hole barrier": {"bar": "missed, with an error of 0.23 eV in a change of contact in spectra, against 0.20 for predicting no change, though it met the bar in devices and, over all the spectra, for a change of channel", "least_change_taken_as_resolved": "0.45 eV"}}, "failed": {"a barrier's change between two contacts, against spectra": "an error in a change of 0.23 eV, against a bar of 0.40 and 0.20 for predicting no change, though it beat that against devices"}}, "limits": "This is an ideal, clean and static contact to an undoped sheet, unlike a metal that is evaporated straight onto one. The free sheet's edges are moved rigidly, which leaves out the contact's screening of the gap and the mixing of their states. Barriers read from transistors can be far lower. Only pure Fe, Co and Ni have spin, and no charge density wave is looked for, though a contact's free top layer can relax into one. The sheet can shift one thin slab's work function by up to about 0.3 eV.", "caution": "Some of these results are doubtful; see the notes after them.", "definitions": "The electron barrier is the sheet's conduction edge less the Fermi level, and the hole barrier the Fermi level less its valence edge. The spacing is between the two facing planes of atoms. The work of separation parts the two without letting either relax.", "free_sheet": {"structure": "matlockite type", "lattice_A": [3.984, 3.984], "ionisation_energy_eV": 6.767, "electron_affinity_eV": 4.824}, "values": {"electron_barrier_eV": -0.524, "hole_barrier_eV": 2.467, "work_function_of_slab_underside_eV": 4.831, "vacuum_level_change_on_adding_sheet_eV": -0.5, "rigid_work_of_separation_J_per_m2": 0.919, "spacing_between_outer_planes_A": 2.536}, "cells": [{"contact_thickness": "8 planes", "contact_strains": [0.0449, -0.0062], "area_A2": 47.63, "weight": 0.5, "values": {"electron_barrier_eV": -0.532, "hole_barrier_eV": 2.475, "work_function_of_slab_underside_eV": 4.82, "vacuum_level_change_on_adding_sheet_eV": -0.497, "rigid_work_of_separation_J_per_m2": 0.925, "spacing_between_outer_planes_A": 2.538}, "largest_force_eV_per_A": 0.008, "structure_from_learned_potential": {"cell_A": [[3.984, 3.984, 0.0], [-7.969, 3.984, 0.0], [0.0, 0.0, 30.323]], "symbols": ["Bi", "I", "Bi", "O", "O", "I", "Bi", "I", "Bi", "O", "O", "I", "Bi", "I", "Bi", "O", "O", "I", "Ru", "Ru", "Ru", "Ru", "Ru", "Ru", "Ru", "Ru", "Ru", "Ru", "Ru", "Ru", "Ru", "Ru", "Ru", "Ru", "Ru", "Ru", "Ru", "Ru", "Ru", "Ru", "Ru", "Ru", "Ru", "Ru", "Ru", "Ru", "Ru", "Ru", "Ru", "Ru"], "positions_A": [[-7.975, 11.962, 21.465], [-5.98, 13.946, 23.321], [-5.967, 13.936, 19.013], [-7.976, 13.944, 20.206], [-5.979, 11.956, 20.213], [-7.915, 11.9, 16.996], [-3.988, 7.976, 21.457], [-1.992, 9.959, 23.321], [-1.997, 9.966, 19.044], [-3.984, 9.968, 20.204], [-1.99, 7.976, 20.204], [-3.987, 7.975, 17.118], [-3.986, 11.958, 21.465], [-1.99, 13.941, 23.323], [-2.012, 13.965, 19.013], [-3.987, 13.948, 20.215], [-1.999, 11.953, 20.202], [-4.054, 12.023, 17.009], [0.0, 0.006, 14.482], [-3.035, 3.044, 14.503], [1.995, 1.991, 14.43], [-0.942, 4.931, 14.507], [1.535, 4.524, 13.785], [-5.514, 3.446, 13.785], [-0.534, 2.454, 13.786], [-3.44, 5.521, 13.784], [2.988, 2.988, 12.264], [0.0, 5.977, 12.264], [0.996, 0.996, 12.264], [-1.992, 3.984, 12.264], [0.498, 3.486, 11.526], [-2.49, 6.475, 11.526], [-1.494, 1.494, 11.526], [-4.482, 4.482, 11.526], [1.992, 1.992, 9.911], [-0.996, 4.981, 9.911], [3.984, 3.984, 9.911], [-2.988, 2.988, 9.911], [-0.498, 2.49, 9.165], [-3.486, 5.479, 9.165], [1.494, 4.482, 9.165], [-5.479, 3.486, 9.165], [0.996, 0.996, 7.633], [-1.992, 3.984, 7.633], [2.988, 2.988, 7.633], [0.0, 5.977, 7.633], [-1.494, 1.494, 7.0], [-4.482, 4.482, 7.0], [0.498, 3.486, 7.0], [-2.49, 6.475, 7.0]]}, "structure_after_dft": {"cell_A": [[3.984, 3.984, 0.0], [-7.969, 3.984, 0.0], [0.0, 0.0, 30.323]], "symbols": ["Bi", "I", "Bi", "O", "O", "I", "Bi", "I", "Bi", "O", "O", "I", "Bi", "I", "Bi", "O", "O", "I", "Ru", "Ru", "Ru", "Ru", "Ru", "Ru", "Ru", "Ru", "Ru", "Ru", "Ru", "Ru", "Ru", "Ru", "Ru", "Ru", "Ru", "Ru", "Ru", "Ru", "Ru", "Ru", "Ru", "Ru", "Ru", "Ru", "Ru", "Ru", "Ru", "Ru", "Ru", "Ru"], "positions_A": [[-7.974, 11.958, 21.39], [-5.986, 13.954, 23.225], [-5.951, 13.919, 18.922], [-7.977, 13.943, 20.138], [-5.981, 11.957, 20.163], [-7.922, 11.905, 16.986], [-3.989, 7.972, 21.37], [-1.996, 9.965, 23.227], [-1.996, 9.965, 18.986], [-3.985, 9.971, 20.137], [-1.99, 7.976, 20.137], [-3.988, 7.972, 17.111], [-3.988, 11.956, 21.39], [-1.991, 13.944, 23.225], [-2.027, 13.98, 18.922], [-3.989, 13.949, 20.164], [-2.003, 11.953, 20.137], [-4.04, 12.008, 16.989], [-0.0, 0.0, 14.483], [-3.057, 3.058, 14.518], [1.993, 1.992, 14.444], [-0.927, 4.911, 14.517], [1.527, 4.526, 13.815], [-5.512, 3.443, 13.815], [-0.539, 2.457, 13.816], [-3.445, 5.513, 13.815], [2.988, 2.988, 12.284], [0.0, 5.977, 12.284], [0.996, 0.996, 12.284], [-1.992, 3.984, 12.284], [0.498, 3.486, 11.578], [-2.49, 6.475, 11.578], [-1.494, 1.494, 11.578], [-4.482, 4.482, 11.578], [1.992, 1.992, 9.941], [-0.996, 4.981, 9.941], [3.984, 3.984, 9.941], [-2.988, 2.988, 9.941], [-0.498, 2.49, 9.204], [-3.486, 5.479, 9.204], [1.494, 4.482, 9.204], [-5.479, 3.486, 9.204], [0.996, 0.996, 7.662], [-1.992, 3.984, 7.662], [2.988, 2.988, 7.662], [0.0, 5.977, 7.662], [-1.494, 1.494, 7.048], [-4.482, 4.482, 7.048], [0.498, 3.486, 7.048], [-2.49, 6.475, 7.048]]}}, {"contact_thickness": "10 planes", "contact_strains": [0.0449, -0.0062], "area_A2": 47.63, "weight": 0.5, "values": {"electron_barrier_eV": -0.516, "hole_barrier_eV": 2.459, "work_function_of_slab_underside_eV": 4.842, "vacuum_level_change_on_adding_sheet_eV": -0.503, "rigid_work_of_separation_J_per_m2": 0.914, "spacing_between_outer_planes_A": 2.534}, "largest_force_eV_per_A": 0.037, "structure_from_learned_potential": {"cell_A": [[3.984, 3.984, 0.0], [-7.969, 3.984, 0.0], [0.0, 0.0, 32.638]], "symbols": ["Bi", "I", "Bi", "O", "O", "I", "Bi", "I", "Bi", "O", "O", "I", "Bi", "I", "Bi", "O", "O", "I", "Ru", "Ru", "Ru", "Ru", "Ru", "Ru", "Ru", "Ru", "Ru", "Ru", "Ru", "Ru", "Ru", "Ru", "Ru", "Ru", "Ru", "Ru", "Ru", "Ru", "Ru", "Ru", "Ru", "Ru", "Ru", "Ru", "Ru", "Ru", "Ru", "Ru", "Ru", "Ru", "Ru", "Ru", "Ru", "Ru", "Ru", "Ru", "Ru", "Ru"], "positions_A": [[-6.983, 10.97, 23.771], [-4.992, 12.96, 25.637], [-4.993, 12.963, 21.358], [-6.979, 12.964, 22.521], [-4.986, 10.971, 22.517], [-6.976, 10.966, 19.432], [-2.998, 6.985, 23.78], [-1.005, 8.973, 25.635], [-1.022, 8.991, 21.328], [-2.998, 8.977, 22.53], [-1.011, 6.98, 22.519], [-3.054, 7.042, 19.322], [-3.002, 10.975, 23.778], [-1.01, 12.963, 25.638], [-0.992, 12.946, 21.326], [-3.001, 12.956, 22.519], [-1.007, 10.968, 22.527], [-2.935, 10.905, 19.31], [0.052, -0.047, 16.819], [-2.988, 2.994, 16.794], [1.947, 2.046, 16.815], [-0.992, 4.979, 16.744], [1.539, 4.524, 16.096], [-5.439, 3.526, 16.097], [-0.532, 2.452, 16.096], [-3.52, 5.443, 16.098], [2.988, 2.988, 14.579], [0.0, 5.977, 14.579], [0.996, 0.996, 14.579], [-1.992, 3.984, 14.579], [0.498, 3.486, 13.831], [-2.49, 6.475, 13.831], [-1.494, 1.494, 13.831], [-4.482, 4.482, 13.831], [1.992, 1.992, 12.238], [-0.996, 4.981, 12.238], [3.984, 3.984, 12.238], [-2.988, 2.988, 12.238], [-0.498, 2.49, 11.508], [-3.486, 5.479, 11.508], [1.494, 4.482, 11.508], [-5.479, 3.486, 11.508], [0.996, 0.996, 9.917], [-1.992, 3.984, 9.917], [2.988, 2.988, 9.917], [0.0, 5.977, 9.917], [-1.494, 1.494, 9.165], [-4.482, 4.482, 9.165], [0.498, 3.486, 9.165], [-2.49, 6.475, 9.165], [3.984, 3.984, 7.632], [-2.988, 2.988, 7.632], [1.992, 1.992, 7.632], [-0.996, 4.981, 7.632], [1.494, 4.482, 7.0], [-5.479, 3.486, 7.0], [-0.498, 2.49, 7.0], [-3.486, 5.479, 7.0]]}, "structure_after_dft": {"cell_A": [[3.984, 3.984, 0.0], [-7.969, 3.984, 0.0], [0.0, 0.0, 32.638]], "symbols": ["Bi", "I", "Bi", "O", "O", "I", "Bi", "I", "Bi", "O", "O", "I", "Bi", "I", "Bi", "O", "O", "I", "Ru", "Ru", "Ru", "Ru", "Ru", "Ru", "Ru", "Ru", "Ru", "Ru", "Ru", "Ru", "Ru", "Ru", "Ru", "Ru", "Ru", "Ru", "Ru", "Ru", "Ru", "Ru", "Ru", "Ru", "Ru", "Ru", "Ru", "Ru", "Ru", "Ru", "Ru", "Ru", "Ru", "Ru", "Ru", "Ru", "Ru", "Ru", "Ru", "Ru"], "positions_A": [[-6.984, 10.968, 23.682], [-4.991, 12.96, 25.534], [-4.991, 12.96, 21.293], [-6.98, 12.967, 22.45], [-4.984, 10.97, 22.45], [-6.983, 10.966, 19.427], [-2.997, 6.982, 23.702], [-1.001, 8.97, 25.534], [-1.035, 9.006, 21.237], [-2.998, 8.976, 22.476], [-1.013, 6.982, 22.45], [-3.043, 7.028, 19.299], [-3.0, 10.97, 23.703], [-1.011, 12.965, 25.534], [-0.978, 12.934, 21.238], [-3.001, 12.953, 22.451], [-1.007, 10.969, 22.476], [-2.954, 10.921, 19.292], [0.056, -0.06, 16.834], [-2.99, 2.989, 16.795], [1.936, 2.051, 16.834], [-0.995, 4.979, 16.759], [1.54, 4.517, 16.104], [-5.446, 3.531, 16.103], [-0.534, 2.443, 16.103], [-3.531, 5.444, 16.103], [2.988, 2.988, 14.594], [0.0, 5.977, 14.594], [0.996, 0.996, 14.594], [-1.992, 3.984, 14.594], [0.498, 3.486, 13.862], [-2.49, 6.475, 13.862], [-1.494, 1.494, 13.862], [-4.482, 4.482, 13.862], [1.992, 1.992, 12.27], [-0.996, 4.981, 12.27], [3.984, 3.984, 12.27], [-2.988, 2.988, 12.27], [-0.498, 2.49, 11.534], [-3.486, 5.479, 11.534], [1.494, 4.482, 11.534], [-5.479, 3.486, 11.534], [0.996, 0.996, 9.951], [-1.992, 3.984, 9.951], [2.988, 2.988, 9.951], [0.0, 5.977, 9.951], [-1.494, 1.494, 9.208], [-4.482, 4.482, 9.208], [0.498, 3.486, 9.208], [-2.49, 6.475, 9.208], [3.984, 3.984, 7.678], [-2.988, 2.988, 7.678], [1.992, 1.992, 7.678], [-0.996, 4.981, 7.678], [1.494, 4.482, 7.033], [-5.479, 3.486, 7.033], [-0.498, 2.49, 7.033], [-3.486, 5.479, 7.033]]}}], "notes_on_the_results": {"notes": ["in the slab's own method the sheet's conduction edge lies at −0.37 eV from the Fermi level, so with 0.1 eV of smearing electrons enter that band and hold the Fermi level there; the electron barrier uses HSE06's edge with its spin–orbit shift, which lies at −0.16 eV from that one", "a negative electron barrier means that there is none, and its size is overstated, by up to 0.16 eV, since in the slab's own method, which has no spin–orbit coupling, that band begins to fill so much later", "some of the sheet's atoms lie about a bond's length from the contact's, so mixed states may lie in its gap"]}, "run_times": ["starting structure from the learned potential PET-MAD, 2 runs (50 to 58 atoms): 27 to 52 s each on 16 vCPUs (AMD EPYC, Intel Xeon).", "r²SCAN+rVV10 relaxation in our DFT code, 2 runs (50 to 58 atoms): 255 to 343 s each on 16 vCPUs (AMD EPYC).", "r²SCAN+rVV10 single point in our DFT code, 2 runs (50 to 58 atoms): 132 to 182 s each on 16 vCPUs (AMD EPYC).", "r²SCAN+rVV10 single points on the whole and its two parts in our DFT code, 2 runs (50 to 58 atoms): 178 to 199 s each on 16 vCPUs (AMD EPYC, Intel Xeon).", "HSE06 run on the free sheet of BiOI for its spin–orbit shifts, without the coupling, started from r²SCAN, in our DFT code (6 atoms): 30 s on 16 vCPUs (Intel Xeon).", "HSE06 run on the free sheet of BiOI for its spin–orbit shifts, with the coupling, started from r²SCAN, in our DFT code (6 atoms): 369 s on 16 vCPUs (Intel Xeon)."]}